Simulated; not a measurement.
{"formula": "Ca2MgNi4Ge3", "space_group": "P-4m2", "property": "plasma frequency and Fermi velocity", "method": {"name": "r²SCAN", "program": "Our DFT code and BoltzTraP2 26.3.1", "known_error": "In our tests on 28 metals, its plasma frequencies missed the measured ones by 13% in the median and were mostly too high, most of all in the magnets Fe and FeSn, at 1.7 and 2.6 times the measured."}, "notes": ["BoltzTraP2 interpolated the bands from 765 irreducible k-points. The sums over the Fermi surface are at 300 K, without spin–orbit coupling. The plasma frequency is Drude's, unscreened. All electrons are taken to have one mean free path λ, which isn't calculated. Correlations that make electrons heavier are left out."], "values": {"plasma_frequency_eV": 4.37, "rms_fermi_velocity_1e5_m_per_s": 4.46, "resistivity_times_mean_free_path_1e-16_ohm_m2": 12.0, "lowest_plasma_frequency_eV": 3.67, "highest_plasma_frequency_eV": 4.68, "resistivity_times_mean_free_path_along_best_axis_1e-16_ohm_m2": 9.97, "resistivity_times_mean_free_path_along_worst_axis_1e-16_ohm_m2": 19.8}, "structure": {"cell": {"a": 4.082, "c": 9.935}, "sites": [["Ca", "2g", 0, 0.5, 0.2601], ["Mg", "1a", 0, 0, 0], ["Ni", "1c", 0.5, 0.5, 0.5], ["Ni", "1d", 0, 0, 0.5], ["Ni", "2g", 0, 0.5, 0.8574], ["Ge", "1b", 0.5, 0.5, 0], ["Ge", "2g", 0, 0.5, 0.6215]], "relaxed_in": "r²SCAN", "starting_structure": "a calculated one from the Alexandria database"}, "ground_state": {"method": "r²SCAN", "program": "our DFT code", "energy_above_hull_meV_per_atom": 52, "magnetic_order": "none"}, "repeats": [{"of": "a sum over the Fermi surface", "report": ["Fermi surface at 300 K, on the structure that our DFT code relaxed, by BoltzTraP2 on VASP's bands in r²SCAN without spin–orbit coupling.", "The plasma frequency is 4.68 eV in the ab plane and 3.67 along c, with a root mean square of 4.37. The root-mean-square velocity is 4.45 × 10⁵ m/s. On its own k-mesh and at 300 K, this sum has 0.61 states per eV and atom at the Fermi level.", "With one mean free path for all electrons, the resistivity times that path is 9.97 × 10⁻¹⁶ Ω m² in the ab plane and 19.8 along c, with a harmonic mean of 11.9.", "Each run chooses its own uniform k-mesh, which here has 9,216 points, so part of any difference from another run may be the mesh's."], "run_times": {"this_calculation": ["BoltzTraP2, band interpolation and Boltzmann transport, 4 runs (10 atoms): from 4 s (8 bands, 56 irreducible k-points) to 10 s (9 bands, 765 irreducible k-points) on 4 vCPUs (AMD EPYC), summing to 25 s."]}}], "notes_on_the_results": {"notes": ["The plasma frequency is 4.68 eV in the ab plane and 3.67 along c, with a root mean square of 4.37. On their own k-mesh, these sums have 0.61 states per eV and atom at the Fermi level.", "The resistivity times λ is 9.97 × 10⁻¹⁶ Ω m² in the ab plane and 19.8 along c, with a harmonic mean of 12.0."]}, "run_times": {"this_property": ["Our DFT code, r²SCAN single point with band energies (10 atoms, 256 k-points, bands at 56 k-points): 29 s on 4 vCPUs (AMD EPYC).", "Our DFT code, r²SCAN single point with band energies, 6 runs (10 atoms, 256 k-points): from 17 s (bands at 135 k-points) to 29 s (bands at 765 k-points) on 16 vCPUs (AMD EPYC), summing to 2.3 min.", "BoltzTraP2, band interpolation and Boltzmann transport, 4 runs (10 atoms): from 6 s (8 bands, 56 irreducible k-points) to 9 s (9 bands, 765 irreducible k-points) on 4 vCPUs (AMD EPYC), summing to 28 s.", "Together these used 41 vCPU-minutes."]}}